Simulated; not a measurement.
{"formula": "Rb2NaTiOF5", "space_group": "I4mm", "property": "effective masses", "method": {"name": "r²SCAN without spin–orbit coupling or phonons, as the bare bands' conductivity masses, averaged over each edge's carriers at 300 K", "program": "The DFT code and BoltzTraP2 26.3.1"}, "notes": ["A carrier's mass is the harmonic mean over directions.", "The distance to the next band is the least at one k-point, among the states within 0.1 eV of the edge.", "A density-of-states mass gives the effective density of states at 300 K, and can lie under the conductivity mass where a band isn't parabolic.", "Values are capped at 50 mₑ. A heavier mass is only rough, and the interpolation's noise can make it far too light.", "The remaining notes are on the crystal's structure and ground state.", "In a wide-gap oxide of Ti, V, Nb, Ta, Mo or W, the gap in r²SCAN is typically 0 to 15% below the measured edge of absorption, by our tests."], "caution": "Some of these results are doubtful; see the notes after them.", "values": {"electron_mass_mₑ": 24, "electron_masses_by_direction_mₑ": {"in the ab plane": 16, "along c": "over 50"}, "electron_density_of_states_mass_mₑ": 20, "effective_density_of_conduction_states_at_300_K_per_cm3": 2.3e+21, "conduction_bottom_at": "Γ", "distance_to_the_next_conduction_band_eV": 0.73, "hole_mass_mₑ": 6.9, "hole_masses_by_direction_mₑ": {"in the ab plane": 6.0, "along c": 10}, "hole_density_of_states_mass_mₑ": 11, "effective_density_of_valence_states_at_300_K_per_cm3": 9.1e+20, "valence_top_at": "Γ", "distance_to_the_next_valence_band_eV": 0.0}, "structure": {"cell": {"a": 5.98, "c": 8.484}, "sites": [["Rb", "4b", 0, 0.5, 0], ["Na", "2a", 0, 0, 0.247], ["Ti", "2a", 0, 0, 0.7659], ["O", "2a", 0, 0, 0.9657], ["F", "2a", 0, 0, 0.5166], ["F", "8c", 0.2284, 0.2284, 0.7417]], "relaxed_in": "r²SCAN", "starting_structure": "a calculated one from the Open Quantum Materials Database"}, "ground_state": {"method": "r²SCAN", "program": "dft", "energy_above_hull_meV_per_atom": 0, "magnetic_order": "none"}, "notes_on_the_results": {"notes": ["Electrons, whose edge lies at Γ: 16.0 mₑ in the ab plane and 5400 along c, with a harmonic mean of 23.9. Their density-of-states mass, with all bands and valleys, is 20.5 mₑ. At the edge's own wavevector, the next band lies 0.89 eV higher. Among the states within 0.1 eV of the edge, that vertical distance falls to about 0.73 eV.", "Two bands meet at the valence top, to within 5 meV."], "on_the_method": {"known_error": "We have no test on bands as narrow as its electrons' and holes', whose masses depend strongly on the functional, and whose real carriers often hop as small polarons."}}, "run_times": {"this_property": ["r²SCAN single point with band energies, 2 runs (10 atoms, 75 k-points): 8 s (bands at 9 k-points) and 15 s (bands at 40 k-points) on 4 vCPUs (Intel Xeon).", "r²SCAN single point with band energies, 3 runs (10 atoms, 75 k-points): from 11 s (bands at 163 k-points) to 33 s (bands at 320 k-points) on 16 vCPUs (Intel Xeon), summing to 77 s.", "BoltzTraP2, band interpolation and Boltzmann transport (10 atoms, 4 bands, 184 irreducible k-points): 5 s on 4 vCPUs (Intel Xeon).", "Together these used 22 vCPU-minutes."]}}